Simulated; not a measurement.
{"formula": "La2CoCuAg", "space_group": "P2_1/m", "property": "electric field gradients and quadrupole couplings", "method": {"name": "r²SCAN", "program": "dft", "known_error": "In our tests on 74 crystals, none a known magnet or with a U, 83 quadrupole couplings lay typically 10% from the measured ones, but small ones can be far off, and in four salts with nearly degenerate d orbitals Fe's Mössbauer splittings were mostly 1.6 to 3 times too large."}, "notes": ["The gradients are for atoms at rest. Vzz is the tensor's principal value of largest size. A coupling is the size of eQVzz/h, for the isotope's tabulated quadrupole moment Q (Stone, IAEA, INDC(NDS)-0833, 2021). A site's number counts its element's sites in the structure's order.", "The gradients are those of the magnetic state, whose order, uneven filling of the orbitals or slight distortion can give a site a gradient or an asymmetry that the structure's symmetry forbids. Where it makes a site's atoms differ, the largest is given. An NQR line leaves out the hyperfine field of that order, which would split it.", "The remaining notes are on the crystal's structure and ground state.", "r²SCAN puts the magnetic metals Cr, Fe and Co too low in energy beside many of their compounds, so one that has been made can seem unstable, most of all where that element is among its competing phases.", "r²SCAN can give a metal moments that are too large, or that the real one lacks, and can choose the wrong order."], "caution": "Some of these results are doubtful; see the notes after them.", "structure": {"cell": {"a": 7.932, "b": 4.077, "c": 7.541, "beta": 103.8}, "sites": [["La", "2e", 0.1537, 0.25, 0.3536], ["La", "2e", 0.2845, 0.25, 0.897], ["Co", "2e", 0.9403, 0.25, 0.9529], ["Cu", "2e", 0.6252, 0.25, 0.7723], ["Ag", "2e", 0.57, 0.25, 0.3848]], "relaxed_in": "r²SCAN", "starting_structure": "a calculated one from the Alexandria database"}, "values": {"sites": {"La1": {"Vzz_1e21_V_per_m2": 6.37, "asymmetry": 0.12, "isotope": "139La", "quadrupole_coupling_size_MHz": 31.7, "highest_NQR_line_MHz": 6.79}, "La2": {"Vzz_1e21_V_per_m2": 7.86, "asymmetry": 0.74, "isotope": "139La", "quadrupole_coupling_size_MHz": 39.2, "highest_NQR_line_MHz": 7.91}, "Co": {"Vzz_1e21_V_per_m2": -4.01, "asymmetry": 0.15, "isotope": "59Co", "quadrupole_coupling_size_MHz": 40.8, "highest_NQR_line_MHz": 8.72}, "Cu": {"Vzz_1e21_V_per_m2": 5.33, "asymmetry": 0.74, "Vzz_axis": "at 67° to its shortest bond (to Co)", "isotope": "63Cu", "quadrupole_coupling_size_MHz": 28.4, "highest_NQR_line_MHz": 15.4}, "Ag": {"Vzz_1e21_V_per_m2": -3.78, "asymmetry": 0.32}}}, "ground_state": {"method": "r²SCAN", "program": "dft", "energy_above_hull_meV_per_atom": 52, "magnetic_order": "antiferromagnetic", "kind_of_order_is_decided_in_this_method": false}, "notes_on_the_results": {"notes": ["By Löwdin's projections, Cu's d orbitals hold 9.72 electrons, and dxy + dx²−y² − (dxz + dyz)/2 − dz² is +0.02, with z along the axis of Vzz. These counts move charge from anions to cations, so they compare only between sites with like neighbours, and to about 0.03 electron. A positive imbalance makes Vzz more positive, but uneven p orbitals, which aren't counted, often outweigh it.", "At La1, La2, Co and Ag, a coarser mesh of k-points may change the gradient by up to a quarter, or by 0.04 × 10²¹ V/m² where it is small.", "The remaining notes are on the crystal's structure and ground state.", "The crystal's relaxation moved far from the starting structure.", "The magnetic order is undecided, since the lowest states are too close to rank with confidence."]}, "run_times": {"this_property": ["r²SCAN single point with electric field gradients, 2 runs (20 atoms, spin-polarised): 1.8 min (210 k-points) and 3.1 min (432 k-points) on 16 vCPUs (AMD EPYC).", "r²SCAN single point (20 atoms, 192 k-points, spin-polarised): 2.2 min on 16 vCPUs (AMD EPYC).", "Together these used 1.9 vCPU-hours."]}}